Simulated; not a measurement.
{"formula": "CsCeCl4", "space_group": "Cmcm", "property": "orbital make-up of the electronic states", "method": {"name": "r²SCAN+U (U = 1 eV on Ce), with Löwdin's projections of the states", "program": "dft", "known_error": "We haven't tested it with a U on an f shell, and without a U another choice of orbitals often changes a share by 10 to 60% of itself, and typically moves a centre by 0.1 eV, or by 0.3 for an early metal's d and 0.7 for a metal's p."}, "notes": ["The DFT code projects the states on free atoms' orbitals, made orthogonal by Löwdin's method, and our own script averages over energy, so counts and shares are approximate.", "A shell's centre is the mean energy of the middle 80% of its filled states, over all its element's atoms, and its marks are the means around their 10% and 90% points. Its count includes its share of the bonds, so a formally empty shell has one too.", "Energies are from the valence-band top, and states are counted down to −12 eV, or −17 for Cs 5p, Ce 5d and Cl 3p. A shell may have gaps between its marks, so its centre is a mean and needn't be a level. Weight in a distant band can pull a mark far out, and the centre too.", "The U lowers the filled states of the shell that it acts on and raises the empty ones, so these figures depend on its size.", "The shares of the highest filled and the lowest empty state are means over any states that are degenerate with them. Those within 0.3 eV can differ, since a flatter band nearby can outweigh that state.", "The rest of the states lies in shells that aren't named, such as most elements' outer s, or in no orbital, as between the atoms. Most metals' empty p shells aren't projected on, so their neighbours' counts and shares take in part of that weight.", "The empty d shell of Cs isn't projected on, so the other atoms' shares take in part of that weight.", "The d shell of Ce is wide enough to take in part of the neighbours' states, so its weight in the filled states can be too high.", "These states are calculated without spin–orbit coupling, which would split Ce 4f and Cs 5p.", "The remaining notes are on the crystal's structure and ground state.", "In our tests on UO₂, CeO₂ and CeF₃, the gap in r²SCAN+U was about 1 to 3 eV too narrow (against the measured gaps in Chen and Kaltsoyannis, J. Phys. Chem. C 126, 11426, 2022; Lukens et al., Chemical Science, 2023; and Itoh et al., Journal of Luminescence, 2009).", "r²SCAN+U can choose the wrong magnetic order, or give one to a crystal that really has none."], "caution": "The crystal's structure or ground state is in some doubt; see the notes after the results.", "values": {"filled_shells": {"Cs 5p": {"electrons_per_atom": 6.0, "centre_eV": -7.56, "lower_mark_eV": -7.6, "upper_mark_eV": -7.5}, "Ce 5d": {"electrons_per_atom": 1.5, "centre_eV": null, "lower_mark_eV": null, "upper_mark_eV": -2.7}, "Ce 4f": {"electrons_per_atom": 1.2, "centre_eV": -0.19, "lower_mark_eV": -2.4, "upper_mark_eV": 0.0}, "Cl 3p": {"electrons_per_atom": 5.5, "centre_eV": -2.76, "lower_mark_eV": -3.8, "upper_mark_eV": -2.1}}, "shares_within_0.3_eV_of_the_valence_band_top_percent": {"Ce 4f": 100}, "shares_within_0.3_eV_of_the_conduction_band_bottom_percent": {"Ce 4f": 96, "Cl 3p": 2, "Ce 5d": 1, "the rest": 1}, "shares_of_the_highest_filled_state_percent": {"Ce 4f": 100}, "shares_of_the_lowest_empty_state_percent": {"Ce 4f": 96, "Cl 3p": 1, "Ce 5d": 1, "the rest": 1}}, "structure": {"cell": {"a": 5.627, "b": 21.083, "c": 7.963}, "sites": [["Cs", "4c", 0, 0.327, 0.25], ["Ce", "4c", 0, 0.0942, 0.25], ["Cl", "4a", 0, 0, 0], ["Cl", "4c", 0, 0.5911, 0.25], ["Cl", "8f", 0, 0.1835, 0.0097]], "relaxed_in": "r²SCAN+U (U = 1 eV on Ce)", "starting_structure": "a calculated one from the Alexandria database"}, "ground_state": {"method": "r²SCAN+U", "program": "dft", "energy_above_hull_meV_per_atom": 53, "magnetic_order": "antiferromagnetic"}, "notes_on_the_results": {"notes": ["Part of Ce 5d lies far down, among the s bands, which pull its lower mark down to −15.0 eV, and can pull its centre too, which comes out at −4.84 eV, so neither is given as a value.", "The highest energy at which Cs 5p holds most of the states is −7.46 eV, and the next band begins 3.00 eV above that.", "The remaining notes are on the crystal's structure and ground state.", "The electrons with a U may settle in several states, and this is the lowest that a search found in this cell."]}, "run_times": {"this_property": ["r²SCAN+U single point with density of states (24 atoms, 36 k-points, 210-point k-mesh for the density of states, spin-polarised): 6.8 min on 16 vCPUs (Intel Xeon)."]}}